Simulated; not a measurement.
{"formula": "NaLiY2S4", "space_group": "Imma", "property": "band gap", "method": {"name": "HSE06, without phonons or spin–orbit coupling, but for the values that name the coupling", "program": "dft", "known_error": "In our tests on 150 semiconductors to which it gave 1 to 4 eV, HSE06 missed the measured gap by 0.3 eV on average, and was up to about 1 eV too narrow in ionic ones."}, "values": {"band_gap_eV": 3.0, "gap_type": "direct", "valence_top_at": "Γ", "conduction_bottom_at": "Γ", "least_direct_gap_eV": 3.0, "band_gap_with_spin_orbit_eV": 2.97}, "structure": {"cell": {"a": 7.849, "b": 7.913, "c": 11.154}, "sites": [["Na", "4c", 0.25, 0.25, 0.25], ["Li", "4a", 0, 0, 0], ["Y", "4b", 0, 0, 0.5], ["Y", "4d", 0.25, 0.25, 0.75], ["S", "8h", 0, 0.0106, 0.7466], ["S", "8i", 0.2447, 0.25, 0.505]], "relaxed_in": "r²SCAN", "starting_structure": "a calculated one from the Alexandria database"}, "ground_state": {"method": "r²SCAN", "program": "dft", "energy_above_hull_meV_per_atom": 10, "band_gap_eV": 2.45, "magnetic_order": "none"}, "notes_on_the_results": {"notes": ["The gap with spin–orbit coupling is HSE06's, less the 0.03 eV that the coupling takes from the gap in r²SCAN on this structure."]}, "run_times": {"this_property": ["HSE06 single point with band energies (16 atoms, 3×3×3 k-mesh, bands at 4 k-points): 10 s on 16 vCPUs (AMD EPYC).", "r²SCAN+SOC single point with band energies (16 atoms, 3×3×3 k-mesh, with a search for the band edges over many further k-points): 6 s on 16 vCPUs (AMD EPYC).", "Together these used 4.3 vCPU-minutes.", "Of these, the runs added for a study of the band edges with spin–orbit coupling (methods run: r²SCAN+SOC) used 96 vCPU-seconds.", "A calculation may also rest on runs that weren't added for it."]}}